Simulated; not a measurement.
{"formula": "CsRb2TlCl6", "space_group": "R-3", "property": "spin–orbit splittings at the band edges", "method": {"name": "r²SCAN with spin–orbit coupling", "program": "dft", "known_error": "In our tests on 11 semiconductors with no atom heavier than tellurium, r²SCAN's split-off energies were typically 5% under the measured ones (in Carrier and Wei, arXiv:cond-mat/0403409), while its gaps are usually too narrow, and its spin splittings have had only one test against measurement (Sakano et al., arXiv:1205.3005)."}, "notes": ["The bands, and so the gap, were made self-consistent with spin–orbit coupling, with no atom moved.", "The crystal has an inversion, which with time reversal keeps every level twofold, so no band's spins are split.", "Coordinates of k are in the reciprocal axes of the conventional cell.", "The remaining notes are on the crystal's structure and ground state.", "The gap of a halide in r²SCAN+rVV10 is typically 25 to 35% too narrow, by our tests."], "values": {"r²SCAN_gap_without_the_coupling_eV": 3.14, "r²SCAN_gap_with_the_coupling_eV": 3.13, "valence_top_at": "zone-boundary point k = (0.5, 0, 0.5)", "conduction_bottom_at": "Γ", "valence_spin_splitting_meV": 0, "valence_spin_splitting_coefficient_α_eV_Å": 0, "conduction_spin_splitting_meV": 0, "conduction_spin_splitting_coefficient_α_eV_Å": 0}, "structure": {"cell": {"a": 8.252, "c": 18.078}, "sites": [["Cs", "3a", 0, 0, 0], ["Rb", "6c", 0, 0, 0.2712], ["Tl", "3b", 0, 0, 0.5], ["Cl", "18f", 0.0236, 0.2687, 0.583]], "relaxed_in": "r²SCAN+rVV10", "starting_structure": "a calculated one from the Alexandria database"}, "ground_state": {"method": "r²SCAN+rVV10", "program": "dft", "energy_above_hull_meV_per_atom": 57, "magnetic_order": "none"}, "notes_on_the_results": {"notes": ["Without the coupling, neither edge is a threefold level that lies clear of the other bands, so no split-off energy is given.", "The remaining notes are on the crystal's structure and ground state.", "The crystal's relaxation began in space group R3 with 10 atoms in the primitive cell, and ended within 0.03 Å of the higher symmetry of space group R-3."]}, "run_times": {"this_property": ["r²SCAN single point, 2 runs (10 atoms): 9 s (3×3×3 k-mesh) and 25 s (5×5×5 k-mesh) on 4 vCPUs (Intel Xeon).", "r²SCAN single point with band energies, 2 runs (10 atoms, 3×3×3 k-mesh): 18 s (bands at 25 k-points) and 27 s (bands at 47 k-points) on 4 vCPUs (Intel Xeon).", "r²SCAN+SOC single point with band energies (10 atoms, 3×3×3 k-mesh, with a search for the band edges over many further k-points): 5 s on 16 vCPUs (AMD EPYC).", "Together these used 6.6 vCPU-minutes."]}}